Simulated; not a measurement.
{"formula": "Li2Ga", "space_group": "Cmcm", "property": "relaxed structure and formation energy", "method": {"name": "r²SCAN", "program": "dft", "known_error": "On alloys and other crystals with few anions or none in our tests, it missed measured formation enthalpies by 0.05 eV per atom and volumes by 1.5% on average. Its competing phases and elements may have used one too. Put on one zero, their energies agreed within 0.13 meV per atom in nine of ten, but about one magnetic run in fifty ended in another state."}, "notes": ["A learned potential took the relaxation's first steps, and DFT finished it. No distortion of lower symmetry was looked for, except any that an order of spins or orbitals brings, so the crystal may be unstable against one.", "The hull is built from a list of measured and predicted phases of these elements, in the same method. Most of those were relaxed by a learned potential and then loosely by DFT, which in a few left the potential's cell as it was.", "The states at the Fermi level are averaged over about 0.1 eV.", "A label such as Li1 counts that element's sites, in the structure's order.", "The formation energy is relative to bcc Li and α-Ga.", "Our list of phases has no other structure of this formula, so none was compared."], "structure": {"cell": {"a": 4.505, "b": 9.421, "c": 4.315}, "sites": [["Li", "4c", 0, 0.0872, 0.25], ["Li", "4c", 0, 0.7396, 0.25], ["Ga", "4c", 0, 0.4242, 0.25]], "relaxed_in": "r²SCAN", "before_relaxation": {"source": "a measured one from the Crystallography Open Database", "space_group": "Cmcm", "cell": {"a": 4.562, "b": 9.542, "c": 4.364}, "sites": [["Li", "4c", 0, 0.088, 0.25], ["Li", "4c", 0, 0.743, 0.25], ["Ga", "4c", 0, 0.4237, 0.25]]}}, "values": {"formation_energy_eV_per_atom": -0.323, "energy_above_hull_meV_per_atom": 0, "cohesive_energy_eV_per_atom": 2.32, "band_gap_eV": 0.0, "states_at_fermi_level_per_eV_per_atom": 0.21, "unenhanced_sommerfeld_coefficient_mJ_per_K2_per_mol_of_atoms": 0.49, "density_g_per_cm3": 3.03, "volume_Å3_per_atom": 15.26, "magnetic_order": "none", "dimensions_of_bonding": 3, "is_polar": false, "nearest_neighbours_Å": {"Ga–Ga": 2.59, "Li–Ga": 2.65, "Li–Li": 2.67}, "neighbours": {"Li1": "6 Li (2 at 2.67, 2 at 2.70 and 2 at 2.71 Å) and 7 Ga (2 at 2.73, 4 at 3.12 and 1 at 3.17 Å)", "Li2": "5 Ga (2 at 2.65, 2 at 2.85 and 1 at 2.97 Å) and 8 Li (2 at 2.67, 2 at 2.70 and 4 at 3.13 Å)", "Ga": "2 Ga at 2.59 Å and 12 Li at 2.65 to 3.17 Å"}, "lowest_mixture_of_other_formulas": [{"formula": "Li9Ga4", "space_group": "C2/m", "share_of_atoms": 0.722, "formation_energy_eV_per_atom": -0.297, "structure_is_by_analogy": true}, {"formula": "Li3Ga2", "space_group": "R-3m", "share_of_atoms": 0.278, "formation_energy_eV_per_atom": -0.353, "structure_is_from": "the Materials Project"}], "energy_above_that_mixture_meV_per_atom": -10}, "measured": ["Measured at an unlisted temperature: a = 4.562 Å, b = 9.542 Å and c = 4.364 Å (Zeitschrift für Naturforschung B 32, 631, 1977; COD 7221230). The relaxed volume is 3.6% smaller. In the measured cell, the relaxed fractional coordinates put every atom within 0.04 Å of its measured place.", "The measured enthalpy of formation is −0.255 eV per atom, by direct reaction calorimetry, taken here to be of the form with space group Cmcm (Dębski, Archives of Metallurgy and Materials, 2017).", "A measured enthalpy of formation is usually for about 298 K, and from the elements in their standard states. It includes zero-point motion and the heat that the compound and its elements take up from 0 K, which a calculated formation energy leaves out.", "Measured: formation enthalpy -73.8 kJ/mol (by direct reaction calorimetry).", "Measured: formation enthalpy -0.255 eV per atom (by direct reaction calorimetry).", "Measured: formation enthalpy -73.8 kJ/mol, or -0.255 eV per atom (by direct reaction calorimetry).", "Measured: volume 15.83 Å³/atom (diffraction)."], "notes_on_the_results": {"notes": ["The relaxed crystal is itself among the listed phases, one from the Materials Project, and the Materials Project or the COD lists a sample in its space group.", "No moments survive from a start with parallel spins."]}, "run_times": {"relaxation_and_ground_state": ["r²SCAN single point, 4 runs (6 atoms): from 5 s (360 k-points, light settings) to 9 s (972 k-points) on 4 vCPUs (AMD EPYC), summing to 28 s.", "r²SCAN relaxation (6 atoms, 420 k-points, 6 steps): 9 s on 4 vCPUs (AMD EPYC).", "r²SCAN relaxation (6 atoms, 972 k-points, 5 steps): 8 s on 16 vCPUs (AMD EPYC).", "r²SCAN single point with band energies (6 atoms, 504 k-points, bands at 370 k-points): 6 s on 16 vCPUs (AMD EPYC).", "Together these used 6.2 vCPU-minutes."]}}